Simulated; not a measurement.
{"formula": "Y3Au3Al8", "space_group": "C2/m", "property": "Bader charges", "method": {"name": "r²SCAN, with Bader's analysis of the density", "program": "our DFT code", "known_error": "In our tests on over 100 crystals, our DFT code's and VASP's mean charges of an element differed by 0.01 e in the median, and by about 0.3 e at most, in perchlorates, where our DFT code's match a calculation with all the electrons."}, "notes": ["Sites are numbered by element in the order of the structure's list, and are given only where an element's atoms differ by 0.05 e or more.", "A Bader charge is not an oxidation state: in a salt it's usually smaller, and in an alloy it also counts how the atoms share the space.", "Our own script averages the atoms' charges, and gives any maximum of the density on a bond between two like atoms of a non-metal or metalloid to those atoms.", "Electrons between the atoms, as in an electride, count as an atom's unless the density has a maximum there.", "The values leave out spin–orbit coupling."], "values": {"mean_charges_e": {"Y": 1.6, "Au": -2.93, "Al": 0.5}, "charges_of_unlike_sites_e": {"Y1": 1.65, "Y2": 1.58, "Au1": -2.4, "Au2": -3.2, "Al1": -0.22, "Al2": 1.36, "Al3": 0.11, "Al4": 0.74}, "mean_basin_volumes_Å3": {"Y": 15.9, "Au": 33.1, "Al": 14.9}}, "structure": {"cell": {"a": 15.878, "b": 4.347, "c": 9.658, "beta": 127.07}, "sites": [["Y", "2a", 0, 0, 0], ["Y", "4i", 0.2984, 0, 0.299], ["Au", "2c", 0, 0, 0.5], ["Au", "4i", 0.3478, 0, 0.71], ["Al", "4i", 0.1388, 0, 0.8575], ["Al", "4i", 0.1466, 0, 0.4273], ["Al", "4i", 0.3418, 0, 0.9681], ["Al", "4i", 0.4989, 0, 0.3088]], "relaxed_in": "r²SCAN", "starting_structure": "a calculated one from the Alexandria database"}, "ground_state": {"method": "r²SCAN", "program": "our DFT code", "energy_above_hull_meV_per_atom": 50, "magnetic_order": "none"}, "run_times": {"this_property": ["Our DFT code, r²SCAN single point with Bader charges (14 atoms, 375 k-points): 17 s on 16 vCPUs (AMD EPYC)."]}}